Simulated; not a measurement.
{"formula": "Cu3(SeO3)2Cl2", "space_group": "C2/m", "property": "refractive index and optical absorption", "method": {"name": "r²SCAN+rVV10 by independent particles, moved to HSE06's gap, without excitons, local fields, phonons or spin–orbit coupling", "program": "dft", "known_error": "We have no test on magnets, and in our tests on 54 other crystals with direct gaps over 1.2 eV, it missed the refractive index measured below the gap by 3% on average."}, "notes": ["The onsets share the error of HSE06's gap. In our tests on nine magnetic oxides of copper, HSE06's gap was always wider than the measured one, by 1.4 eV on average.", "The remaining notes are on the crystal's structure and ground state.", "r²SCAN binds monovalent Cu in oxides too weakly against divalent Cu and the metal, by about 0.1 eV for each Cu atom in our test against measurement. So it makes Cu₂O unstable against CuO and Cu, though the real one is stable. r²SCAN binds monovalent Cu in halides too weakly against divalent Cu and the metal, by 0.3 to 0.5 eV for each Cu atom in our tests against measurement. So it makes the real CuCl, CuBr and CuI unstable, and halides with less Cu too stable.", "Without a U, the gap in r²SCAN+rVV10 of a compound with moments on an open d shell can be several times too narrow.", "r²SCAN+rVV10 can choose the wrong magnetic order, or give one to a crystal that really has none."], "caution": "Some of these results are doubtful; see the notes after them.", "values": {"refractive_index_at_long_wavelengths": 2.01, "electronic_permittivity": 4.06, "refractive_index_at_589_nm": 2.1, "refractive_index_at_589_nm_by_polarisation": {"at 55° from a": 1.84, "at 34° from c": 2.19, "along b": 2.24}, "birefringence_at_long_wavelengths": 0.32, "birefringence_at_589_nm": 0.398, "abbe_number": 15, "onset_of_direct_absorption_at_1_per_μm_eV": 3.52, "onset_above_band_gap_eV": 0.27, "onset_of_direct_absorption_at_10_per_μm_eV": 3.64, "direct_absorption_at_589_nm_per_μm": 0, "efficiency_of_an_ideal_solar_cell_0.5_μm_thick_by_direct_absorption_percent": 1.1}, "structure": {"cell": {"a": 8.96, "b": 6.164, "c": 7.545, "beta": 110.69}, "sites": [["Cu", "2a", 0, 0, 0], ["Cu", "4i", 0.4154, 0, 0.1645], ["Se", "4i", 0.1601, 0, 0.7353], ["Cl", "4i", 0.2904, 0, 0.3722], ["O", "4i", 0.3539, 0, 0.8675], ["O", "8j", 0.0821, 0.1913, 0.8524]], "relaxed_in": "r²SCAN+rVV10", "starting_structure": "a measured one from the Crystallography Open Database"}, "ground_state": {"method": "r²SCAN+rVV10", "program": "dft", "energy_above_hull_meV_per_atom": 1, "magnetic_order": "antiferromagnetic"}, "notes_on_the_results": {"notes": ["Every transition is moved up by 2.34 eV, which makes the least direct gap 3.43 eV, as in HSE06. The band gap in HSE06 is 3.24 eV, and without phonons nothing is absorbed between the two.", "The transition across r²SCAN+rVV10's least direct gap is weak: its Kane energy 2|p|²/m is 0.01 eV, as a mean over polarisations. That is summed over the 2 transitions within about 0.03 eV of the lowest. No transition at that point up to 3.0 eV higher has a mean Kane energy of 1 eV.", "Some polarisation reaches 1 per μm at 3.46 eV, and at 3.70 eV all of them do, a spread of 0.24 eV. The first polarisation lies at 41° from c and the last at 14° from a, 84° apart.", "Up to 10 eV, the mean ε₂, smoothed, has peaks of 3.5 at 3.9 eV, 3.2 at 4.5 eV and 3.8 at 6.9 eV.", "The shift exceeds the gap that it corrects, so the strength of the absorption near the edge is uncertain. Where that absorption is strong, the index is uncertain too, even at long wavelengths. In a magnet one shift for all transitions is crude, and those within an ion's own shell, which colour many such crystals, are missing. Local fields would lower the index and the absorption most for light polarised perpendicular to its layers. In our tests on four layered semiconductors, that index less the one within the layers was 0.2 to 0.6 too high, so a large birefringence may be half the real one, and a small one many times too small or of the wrong sign."]}, "run_times": {"this_property": ["HSE06 single point with band energies (26 atoms, 24 k-points, bands at 5 k-points, spin-polarised): 83 s on 16 vCPUs (AMD EPYC).", "r²SCAN+rVV10 single point with independent-particle optics, 2 runs (26 atoms, 96 k-points, spin-polarised): 93 s (1 k-point for the optics, 34 empty bands) and 39 min (82 empty bands) on 16 vCPUs (AMD EPYC).", "Together these used 11 vCPU-hours."]}}